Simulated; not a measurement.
{"formula": "UCu2Ge2", "space_group": "I4/mmm", "property": "relaxed structure and formation energy", "method": {"name": "r²SCAN", "program": "dft", "known_error": "On compounds of Pa to Cm in our tests, with or without rVV10, it missed over 50 measured formation enthalpies by 0.07 to 0.08 eV per atom and 147 volumes by 2.2% on average."}, "notes": ["A learned potential took the relaxation's first steps, and DFT finished it. No distortion of lower symmetry was looked for, except any that an order of spins or orbitals brings, so the crystal may be unstable against one.", "The values with spin–orbit coupling rest on a further run, with no atom moved and the spins started along c. All the others leave it out. With Pa to Cm we haven't tested the coupling's effect on the formation energy, which can differ much between functionals.", "The hull is built from a list of measured and predicted phases of these elements, in the same method. Most of those were relaxed by a learned potential and then loosely by DFT, which in a few left the potential's cell as it was.", "In our tests the cohesive energies of 22 transition metals missed by 0.4 eV per atom on average, and a compound carries its elements' errors in proportion.", "In our tests the cohesive energies of Th to Cm missed by up to 1 eV per atom.", "The states at the Fermi level are averaged over about 0.1 eV.", "The formation energy is relative to α-U, fcc Cu and diamond Ge.", "Our list of phases has no other structure of this formula, so none was compared.", "A partly filled 5f shell has several states in r²SCAN, and a calculation can end in one that is up to 0.1 eV per atom above the lowest, with another gap and another ranking of the magnetic orders. In our tests, r²SCAN's volumes for metals with moments on uranium ran from 4% too small to 7% too large.", "The moments on uranium are the spins alone, without the orbital moment, which opposes the spin and is usually as large or larger. The real moments on uranium, and their order, may be quite different, and in many such metals they vanish.", "Uranium has no stable isotope, so this crystal is radioactive.", "DFT can miss strong correlation in the 5f bands of uranium, so the real states at the Fermi level may be quite different.", "r²SCAN can give a metal moments that are too large, or that the real one lacks, and can choose the wrong order."], "caution": "Some of these results are doubtful; see the notes after them.", "structure": {"cell": {"a": 4.085, "c": 10.253}, "sites": [["U", "2a", 0, 0, 0], ["Cu", "4d", 0, 0.5, 0.25], ["Ge", "4e", 0, 0, 0.3785]], "relaxed_in": "r²SCAN", "before_relaxation": {"source": "a calculated one from the Materials Project", "space_group": "I4/mmm", "cell": {"a": 4.031, "c": 10.368}, "sites": [["U", "2a", 0, 0, 0], ["Cu", "4d", 0, 0.5, 0.25], ["Ge", "4e", 0, 0, 0.3812]]}}, "values": {"formation_energy_eV_per_atom": -0.344, "energy_above_hull_meV_per_atom": 0, "cohesive_energy_eV_per_atom": 4.55, "band_gap_eV": 0.0, "states_at_fermi_level_per_eV_per_atom": 0.37, "unenhanced_sommerfeld_coefficient_mJ_per_K2_per_mol_of_atoms": 0.88, "density_g_per_cm3": 9.91, "volume_Å3_per_atom": 17.11, "magnetic_order": "antiferromagnetic", "kind_of_order_is_decided_in_this_method": true, "net_moment_μB_per_formula_unit": 0.0, "formation_energy_with_spin_orbit_eV_per_atom": -0.334, "band_gap_with_spin_orbit_eV": 0.0, "states_at_fermi_level_with_spin_orbit_per_eV_per_atom": 0.42, "dimensions_of_bonding": 3, "is_polar": false, "nearest_neighbours_Å": {"Cu–Ge": 2.43, "U–Ge": 3.15}, "neighbours": {"U": "8 Ge at 3.15 Å and 8 Cu at 3.28 Å", "Cu": "4 Ge at 2.43 Å, 4 Cu at 2.89 Å and 4 U at 3.28 Å", "Ge": "4 Cu at 2.43 Å, 1 Ge at 2.49 Å and 4 U at 3.15 Å"}, "lowest_mixture_of_other_formulas": [{"formula": "U3Cu4Ge4", "space_group": "Immm", "share_of_atoms": 0.733, "formation_energy_eV_per_atom": -0.365, "structure_is_from": "the Materials Project"}, {"formula": "Cu", "share_of_atoms": 0.133}, {"formula": "Ge", "share_of_atoms": 0.133}], "energy_above_that_mixture_meV_per_atom": -76}, "measured": ["Measured: Sommerfeld coefficient 5.28 mJ/(K²·mol of atoms) (ThCr2Si2 type).", "Measured: band gap 0 eV (ThCr2Si2 type, a metal, no gap).", "Measured: saturation moment per atom 0.176 μB.", "Measured: saturation moment per atom 0.348 μB (single crystal, 2 K, SQUID magnetometry)."], "notes_on_the_results": {"notes": ["The relaxed crystal is itself among the listed phases, one from the Materials Project, and the Materials Project or the COD lists a sample in its space group.", "In its magnetic order, a distortion strains the crystal by up to 1.2% and shifts atoms by up to 0.01 Å, which is averaged out in the structure that is given."]}, "run_times": {"relaxation_and_ground_state": ["r²SCAN single point, 7 runs: from 15 s (5 atoms, 128 k-points, spin-polarised) to 80 s (10 atoms, 256 k-points, spin-polarised, light settings) on 4 vCPUs (AMD EPYC), summing to 4.6 min.", "r²SCAN single point, 8 runs (spin-polarised): from 48 s (10 atoms, 288 k-points, light settings) to 6.5 min (20 atoms, 288 k-points) on 16 vCPUs (AMD EPYC), summing to 31 min.", "r²SCAN single point (20 atoms, 288 k-points, spin-polarised): 5.2 min on 32 vCPUs (AMD EPYC).", "r²SCAN relaxation (5 atoms, 512 k-points, spin-polarised, 5 steps): 1.7 min on 4 vCPUs (AMD EPYC).", "r²SCAN relaxation, 6 runs (spin-polarised): from 97 s (10 atoms, 240 k-points, 5 steps) to 9.3 min (20 atoms, 120 k-points, 5 steps) on 16 vCPUs (AMD EPYC), summing to 32 min.", "r²SCAN single point with band energies (20 atoms, 288 k-points, bands at 145 k-points, spin-polarised): 11 min on 16 vCPUs (AMD EPYC).", "r²SCAN single point with density of states (20 atoms, 75 k-points, 600-point k-mesh for the density of states, spin-polarised): 67 s on 16 vCPUs (AMD EPYC).", "r²SCAN+SOC single point with density of states (20 atoms, 75 k-points, 600-point k-mesh for the density of states): 31 min on 16 vCPUs (AMD EPYC).", "Together these used 32 vCPU-hours."]}}